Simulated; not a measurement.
{"material": "amorphous P₀.₇Sc₀.₃O₂.₂ on InGaP₂", "family": "amorphous insulators on silicon, germanium and other cubic channels", "design": {"channel": "InGaP2", "host": "P", "guest": "Sc", "share": 0.3, "nitrogen": 0}, "what": "one periodic stack of amorphous P₀.₇Sc₀.₃O₂.₂ and InGaP₂(001), with two interfaces", "formula": "Ga24In24Sc13O109P71", "method": "A stack is periodic, with two abrupt interfaces on InGaP₂(001), and has no native oxide, interlayer, hydrogen or fixed charge. Both of the channel's faces end in Ga and In. The insulator has just enough extra anions to take the electrons of the faces' cut bonds. The channel is an unstrained, ordered cell of eight atoms, and not a random alloy. The insulator was melted and quenched between the faces by the learned potential PET-MAD, with every mass set to 25 u, under restraints that keep the channel whole, its back bonds free of anions, the anions apart and the film unpolarised. Then r²SCAN relaxed it for up to about eight steps at one k-point, with the channel's inner planes held, and lined up the two sides by the potentials at their atoms. The insulator's edges are medians over 5 cells of the glass alone, which PET-MAD quenched and r²SCAN relaxed. They are from PBE0 with 1/ε∞ of exact exchange, in one snapshot of PET-MAD's zero-point and 300 K vibrations. The channel's edges are HSE06's at r²SCAN's lattice, with the valence edge raised as spin–orbit coupling raises r²SCAN's. The code is our DFT code, but for the channel's lattice and spin–orbit shift and the glass's ε∞, which are VASP's.", "check_against_measurements": {"summary": "This method failed its check, against internal photoemission from one group on 12 channels and photoemission from seven groups on silicon. Between channels, a change in the insulator's conduction edge over the channel's valence edge was 0.68 eV off (root mean square), where 0.5 was allowed and predicting no change gives 0.70. A change of insulator was 0.69 eV off for electrons, against 0.64, and 0.87 for holes, against 0.92. Without silica, both were about twice as far off as predicting no change. Against internal photoemission, the conduction edges of insulators other than silica lay 0.5 eV too low on silicon, on average, and 0.5 eV too high on germanium. Barriers for holes were 0.7 eV too high on average, and Al₂O₃'s and HfO₂'s on silicon 0.9 to 2.3 eV too high. Nine of the alloy channels weren't compared, SiGe among them. The channel's gap, which the barrier for electrons subtracts, is unchecked, as are the density, the permittivity and the bonds.", "properties": {}}, "caveats": ["The potential feels no long-range field, and it sets where the ions near the interface end up, and so the interface's dipole. Melting eight pairs again in r²SCAN moved their mean barriers by up to 0.7 eV, and the standard errors leave that out.", "A stack has a gap if r²SCAN gives it over 0.3 eV at its one k-point. The others are averaged in, and the mean is unsound if they are the majority.", "By our own rule, a cell is partly crystallised if its cations' strongest Bragg peak is over half a perfect crystal's. Glassy ones have 0.15 to 0.4 of it, and some lie between.", "The hybrid's gaps of these glasses can miss those of real films by about 2 eV either way. Silica's is 9.9 eV against a measured 8.9 (Afanas'ev and Stesmans, 2000)."], "this_stack": {"electron_barrier_ev": 4.139, "hole_barrier_ev": 3.194, "r2scan_gap_at_one_k_point_ev": 0.048}, "mean_of_all_stacks": {"electron_barrier_ev": 3.715, "hole_barrier_ev": 3.619, "percent_with_a_gap": 80.0}, "partly_crystallised": false, "strongest_bragg_peak_of_the_cations": 0.207, "mean_atom_of_the_channel_faces": {"bonds_to_insulator_anions": 2.625, "bonds_to_insulator_cations": 0.0, "bonds_along_the_face": 0.0, "share_with_under_four_bonds": 0.0}, "largest_force_left_ev_angstrom": 0.248, "quench_ps": 14.1, "structure_from_learned_potential": {"lattice_angstrom": [[11.355, 0.0, 0.0], [0.0, 11.355, 0.0], [0.0, 0.0, 34.474]], "sites_fractional": [["Ga", 0.9821, 0.9706, 0.41], ["In", 0.3047, 0.2837, 0.4208], ["Ga", 0.989, 0.4889, 0.3991], ["In", 0.2816, 0.7487, 0.4277], ["Ga", 0.5213, 0.0142, 0.4008], ["In", 0.7445, 0.233, 0.419], ["Ga", 0.5266, 0.4811, 0.4059], ["In", 0.7276, 0.7388, 0.418], ["P", 0.1253, 0.362, 0.3709], ["P", 0.3883, 0.1377, 0.369], ["P", 0.1221, 0.8553, 0.3756], ["P", 0.3991, 0.6296, 0.3747], ["P", 0.6324, 0.3558, 0.3662], ["P", 0.8886, 0.1233, 0.3737], ["P", 0.6276, 0.87, 0.3666], ["P", 0.8808, 0.6402, 0.3701], ["Ga", 0.005, 0.2493, 0.3298], ["In", 0.2473, 0.9994, 0.3327], ["Ga", 0.003, 0.754, 0.3292], ["In", 0.254, 0.5037, 0.3322], ["Ga", 0.5021, 0.2509, 0.3271], ["In", 0.7575, 0.0054, 0.3288], ["Ga", 0.5004, 0.7512, 0.3292], ["In", 0.7531, 0.5032, 0.3294], ["P", 0.1144, 0.125, 0.2882], ["P", 0.3856, 0.375, 0.2882], ["P", 0.1144, 0.625, 0.2882], ["P", 0.3856, 0.875, 0.2882], ["P", 0.6144, 0.125, 0.2882], ["P", 0.8856, 0.375, 0.2882], ["P", 0.6144, 0.625, 0.2882], ["P", 0.8856, 0.875, 0.2882], ["Ga", 0.0, 0.0, 0.247], ["In", 0.25, 0.25, 0.247], ["Ga", 0.0, 0.5, 0.247], ["In", 0.25, 0.75, 0.247], ["Ga", 0.5, 0.0, 0.247], ["In", 0.75, 0.25, 0.247], ["Ga", 0.5, 0.5, 0.247], ["In", 0.75, 0.75, 0.247], ["P", 0.1144, 0.375, 0.2059], ["P", 0.3856, 0.125, 0.2059], ["P", 0.1144, 0.875, 0.2059], ["P", 0.3856, 0.625, 0.2059], ["P", 0.6144, 0.375, 0.2059], ["P", 0.8856, 0.125, 0.2059], ["P", 0.6144, 0.875, 0.2059], ["P", 0.8856, 0.625, 0.2059], ["Ga", 0.0, 0.25, 0.1647], ["In", 0.25, 0.0, 0.1647], ["Ga", 0.0, 0.75, 0.1647], ["In", 0.25, 0.5, 0.1647], ["Ga", 0.5, 0.25, 0.1647], ["In", 0.75, 0.0, 0.1647], ["Ga", 0.5, 0.75, 0.1647], ["In", 0.75, 0.5, 0.1647], ["P", 0.1144, 0.125, 0.1235], ["P", 0.3856, 0.375, 0.1235], ["P", 0.1144, 0.625, 0.1235], ["P", 0.3856, 0.875, 0.1235], ["P", 0.6144, 0.125, 0.1235], ["P", 0.8856, 0.375, 0.1235], ["P", 0.6144, 0.625, 0.1235], ["P", 0.8856, 0.875, 0.1235], ["Ga", 0.0046, 0.9957, 0.0808], ["In", 0.257, 0.2432, 0.0805], ["Ga", 0.9994, 0.5056, 0.0842], ["In", 0.253, 0.7487, 0.0804], ["Ga", 0.5029, 0.001, 0.0801], ["In", 0.7507, 0.2467, 0.0835], ["Ga", 0.5011, 0.5009, 0.0827], ["In", 0.7517, 0.7483, 0.0806], ["P", 0.1116, 0.3774, 0.0473], ["P", 0.4022, 0.133, 0.0337], ["P", 0.1385, 0.8944, 0.0391], ["P", 0.3795, 0.6081, 0.0425], ["P", 0.6353, 0.3896, 0.0434], ["P", 0.8723, 0.112, 0.0422], ["P", 0.6054, 0.8646, 0.0394], ["P", 0.9045, 0.6343, 0.0397], ["Ga", 0.9764, 0.2656, 0.0127], ["In", 0.3056, 0.986, 0.9853], ["Ga", 0.0623, 0.7342, 0.003], ["In", 0.2453, 0.4777, 0.9979], ["Ga", 0.5331, 0.2714, 0.9992], ["In", 0.753, 0.9704, 0.9984], ["Ga", 0.4782, 0.7444, 0.9959], ["In", 0.7838, 0.4949, 0.9997], ["O", 0.552, 0.8027, 0.95], ["O", 0.3704, 0.8112, 0.9077], ["O", 0.2708, 0.5465, 0.552], ["P", 0.2782, 0.9727, 0.8393], ["P", 0.7071, 0.5249, 0.9063], ["O", 0.4225, 0.4089, 0.4349], ["P", 0.8697, 0.0867, 0.7584], ["P", 0.9642, 0.1111, 0.4892], ["O", 0.4755, 0.9076, 0.6988], ["P", 0.4875, 0.2385, 0.5296], ["O", 0.0592, 0.5352, 0.5767], ["Sc", 0.1916, 0.166, 0.5549], ["O", 0.3573, 0.9066, 0.637], ["O", 0.9122, 0.3171, 0.5865], ["P", 0.8203, 0.1869, 0.6786], ["Sc", 0.964, 0.6236, 0.5299], ["O", 0.8724, 0.7724, 0.5108], ["O", 0.5178, 0.2818, 0.6111], ["P", 0.4892, 0.8479, 0.4689], ["O", 0.7067, 0.3556, 0.4662], ["O", 0.1969, 0.3793, 0.4603], ["O", 0.1595, 0.6392, 0.8896], ["O", 0.0205, 0.4669, 0.8903], ["P", 0.4797, 0.8814, 0.9215], ["O", 0.076, 0.6191, 0.7422], ["O", 0.2206, 0.1014, 0.9385], ["O", 0.8353, 0.8886, 0.8333], ["O", 0.5689, 0.4967, 0.9154], ["P", 0.1974, 0.027, 0.4687], ["P", 0.4888, 0.5135, 0.9528], ["Sc", 0.5575, 0.0621, 0.8516], ["O", 0.5545, 0.9164, 0.8867], ["O", 0.965, 0.9793, 0.9242], ["O", 0.8942, 0.7768, 0.9078], ["P", 0.3204, 0.8025, 0.7769], ["P", 0.4043, 0.9896, 0.6702], ["O", 0.3899, 0.7663, 0.4832], ["O", 0.8755, 0.8817, 0.4464], ["O", 0.0867, 0.1742, 0.9872], ["O", 0.6482, 0.2335, 0.9636], ["O", 0.7029, 0.3588, 0.5902], ["O", 0.0733, 0.8066, 0.9507], ["O", 0.7681, 0.5608, 0.9441], ["O", 0.3827, 0.7021, 0.6988], ["P", 0.9153, 0.1796, 0.6005], ["P", 0.8225, 0.4211, 0.5928], ["O", 0.7388, 0.9447, 0.5019], ["O", 0.5158, 0.3094, 0.7543], ["O", 0.8736, 0.1078, 0.7116], ["O", 0.5078, 0.2218, 0.4867], ["O", 0.9505, 0.9827, 0.5083], ["O", 0.3638, 0.216, 0.5425], ["O", 0.3352, 0.8612, 0.8197], ["O", 0.3016, 0.0465, 0.6909], ["O", 0.2491, 0.6025, 0.4715], ["O", 0.1509, 0.6195, 0.9787], ["O", 0.6259, 0.1611, 0.8939], ["O", 0.7088, 0.1443, 0.6625], ["O", 0.2005, 0.0357, 0.8059], ["P", 0.0478, 0.9939, 0.8082], ["Sc", 0.2, 0.5212, 0.7765], ["O", 0.6432, 0.9674, 0.8084], ["P", 0.8547, 0.8895, 0.4924], ["Sc", 0.6938, 0.6233, 0.7467], ["P", 0.4762, 0.7741, 0.715], ["O", 0.8365, 0.5402, 0.4842], ["O", 0.5573, 0.5895, 0.9815], ["O", 0.2712, 0.113, 0.4465], ["P", 0.8311, 0.4502, 0.6823], ["O", 0.033, 0.1344, 0.5899], ["P", 0.7017, 0.1562, 0.9302], ["O", 0.7621, 0.4122, 0.8919], ["O", 0.9843, 0.6343, 0.8446], ["O", 0.7083, 0.6226, 0.8764], ["O", 0.5266, 0.3674, 0.5442], ["O", 0.8461, 0.4519, 0.6373], ["P", 0.1571, 0.2163, 0.9517], ["Sc", 0.2673, 0.7146, 0.5302], ["O", 0.5047, 0.9533, 0.4953], ["O", 0.538, 0.5124, 0.6003], ["O", 0.4521, 0.7973, 0.7621], ["O", 0.3249, 0.8015, 0.9843], ["O", 0.6053, 0.742, 0.7147], ["O", 0.4833, 0.4418, 0.697], ["Sc", 0.6262, 0.0791, 0.4919], ["O", 0.0942, 0.4886, 0.5103], ["P", 0.5572, 0.3912, 0.5893], ["P", 0.0823, 0.5589, 0.8643], ["O", 0.3309, 0.838, 0.5681], ["O", 0.3527, 0.4602, 0.7582], ["Sc", 0.5931, 0.1197, 0.6091], ["O", 0.6298, 0.0885, 0.4328], ["P", 0.363, 0.9463, 0.5913], ["O", 0.0064, 0.07, 0.7669], ["O", 0.5859, 0.1567, 0.5475], ["O", 0.907, 0.3692, 0.9777], ["Sc", 0.9146, 0.3544, 0.9183], ["Sc", 0.8428, 0.7227, 0.8561], ["P", 0.949, 0.8532, 0.9386], ["O", 0.0548, 0.0695, 0.4539], ["O", 0.0269, 0.1942, 0.5148], ["O", 0.2306, 0.3242, 0.9596], ["O", 0.4405, 0.9935, 0.9438], ["O", 0.0419, 0.4185, 0.7624], ["O", 0.4651, 0.0893, 0.7558], ["O", 0.4365, 0.8957, 0.4294], ["O", 0.7292, 0.7647, 0.7876], ["O", 0.3739, 0.0527, 0.852], ["O", 0.7086, 0.0294, 0.9453], ["P", 0.1582, 0.4753, 0.5554], ["Sc", 0.2929, 0.0707, 0.7483], ["O", 0.7336, 0.525, 0.6953], ["O", 0.8022, 0.1204, 0.591], ["Sc", 0.2467, 0.7098, 0.9335], ["O", 0.8183, 0.9567, 0.7625], ["O", 0.9539, 0.4834, 0.6978], ["O", 0.5181, 0.202, 0.8167], ["O", 0.5653, 0.521, 0.7612], ["O", 0.2699, 0.6851, 0.7846], ["O", 0.8489, 0.1456, 0.471], ["O", 0.1999, 0.0402, 0.5118], ["P", 0.1581, 0.5028, 0.469], ["O", 0.8264, 0.2006, 0.9218], ["O", 0.3697, 0.567, 0.9426], ["O", 0.1019, 0.7224, 0.5271], ["O", 0.2562, 0.8905, 0.7522], ["O", 0.1975, 0.9001, 0.4561], ["P", 0.456, 0.2089, 0.778], ["O", 0.8789, 0.8496, 0.977], ["O", 0.8628, 0.5621, 0.7591], ["O", 0.4911, 0.0771, 0.655], ["O", 0.8365, 0.5246, 0.5679], ["O", 0.8073, 0.1786, 0.7789], ["O", 0.1885, 0.9413, 0.8701], ["O", 0.1574, 0.5021, 0.8328], ["O", 0.3208, 0.2247, 0.778], ["O", 0.0694, 0.2363, 0.9171], ["P", 0.7486, 0.8929, 0.7993], ["P", 0.7715, 0.4681, 0.4548], ["Sc", 0.0778, 0.0655, 0.8939], ["O", 0.174, 0.3465, 0.5631], ["O", 0.0108, 0.0802, 0.8406], ["O", 0.8116, 0.316, 0.6955], ["O", 0.9229, 0.195, 0.6482], ["O", 0.0614, 0.5527, 0.4425], ["O", 0.4587, 0.3913, 0.9698], ["O", 0.49, 0.9864, 0.5857], ["P", 0.9829, 0.5245, 0.7444], ["O", 0.602, 0.7783, 0.4612], ["P", 0.474, 0.4412, 0.7393], ["O", 0.6765, 0.5512, 0.4329], ["O", 0.2724, 0.0448, 0.5887], ["O", 0.8594, 0.4154, 0.423]]}, "structure_after_r2scan": {"lattice_angstrom": [[11.355, 0.0, 0.0], [0.0, 11.355, 0.0], [0.0, 0.0, 34.474]], "sites_fractional": [["Ga", 0.9783, 0.9719, 0.4083], ["In", 0.3418, 0.2722, 0.4375], ["Ga", 0.9843, 0.4843, 0.3981], ["In", 0.2756, 0.7438, 0.428], ["Ga", 0.516, 0.0117, 0.4005], ["In", 0.7402, 0.2332, 0.4179], ["Ga", 0.5257, 0.4887, 0.4046], ["In", 0.7261, 0.7417, 0.4185], ["P", 0.12, 0.358, 0.3709], ["P", 0.3836, 0.1437, 0.3722], ["P", 0.1204, 0.8541, 0.376], ["P", 0.3956, 0.6312, 0.3742], ["P", 0.6282, 0.3567, 0.3659], ["P", 0.8858, 0.1244, 0.3725], ["P", 0.6258, 0.8699, 0.3666], ["P", 0.8791, 0.6414, 0.3705], ["Ga", 0.0037, 0.249, 0.3291], ["In", 0.2472, 0.001, 0.3341], ["Ga", 0.0026, 0.7526, 0.3293], ["In", 0.2517, 0.4991, 0.3333], ["Ga", 0.4985, 0.249, 0.3278], ["In", 0.7561, 0.004, 0.3285], ["Ga", 0.499, 0.7507, 0.329], ["In", 0.753, 0.5028, 0.3295], ["P", 0.1144, 0.125, 0.2882], ["P", 0.3856, 0.375, 0.2882], ["P", 0.1144, 0.625, 0.2882], ["P", 0.3856, 0.875, 0.2882], ["P", 0.6144, 0.125, 0.2882], ["P", 0.8856, 0.375, 0.2882], ["P", 0.6144, 0.625, 0.2882], ["P", 0.8856, 0.875, 0.2882], ["Ga", 0.0, 0.0, 0.247], ["In", 0.25, 0.25, 0.247], ["Ga", 0.0, 0.5, 0.247], ["In", 0.25, 0.75, 0.247], ["Ga", 0.5, 0.0, 0.247], ["In", 0.75, 0.25, 0.247], ["Ga", 0.5, 0.5, 0.247], ["In", 0.75, 0.75, 0.247], ["P", 0.1144, 0.375, 0.2059], ["P", 0.3856, 0.125, 0.2059], ["P", 0.1144, 0.875, 0.2059], ["P", 0.3856, 0.625, 0.2059], ["P", 0.6144, 0.375, 0.2059], ["P", 0.8856, 0.125, 0.2059], ["P", 0.6144, 0.875, 0.2059], ["P", 0.8856, 0.625, 0.2059], ["Ga", 0.0, 0.25, 0.1647], ["In", 0.25, 0.0, 0.1647], ["Ga", 0.0, 0.75, 0.1647], ["In", 0.25, 0.5, 0.1647], ["Ga", 0.5, 0.25, 0.1647], ["In", 0.75, 0.0, 0.1647], ["Ga", 0.5, 0.75, 0.1647], ["In", 0.75, 0.5, 0.1647], ["P", 0.1144, 0.125, 0.1235], ["P", 0.3856, 0.375, 0.1235], ["P", 0.1144, 0.625, 0.1235], ["P", 0.3856, 0.875, 0.1235], ["P", 0.6144, 0.125, 0.1235], ["P", 0.8856, 0.375, 0.1235], ["P", 0.6144, 0.625, 0.1235], ["P", 0.8856, 0.875, 0.1235], ["Ga", 0.0022, 0.9995, 0.0817], ["In", 0.2548, 0.2441, 0.0798], ["Ga", 0.9968, 0.5056, 0.0861], ["In", 0.249, 0.7559, 0.0806], ["Ga", 0.498, 0.0044, 0.0786], ["In", 0.7484, 0.2478, 0.0837], ["Ga", 0.5014, 0.4989, 0.0832], ["In", 0.7452, 0.7526, 0.0818], ["P", 0.103, 0.378, 0.0478], ["P", 0.3896, 0.1298, 0.0312], ["P", 0.1315, 0.8974, 0.0392], ["P", 0.3497, 0.5839, 0.0475], ["P", 0.6271, 0.385, 0.0428], ["P", 0.8681, 0.1104, 0.0417], ["P", 0.6055, 0.8678, 0.0366], ["P", 0.8925, 0.6303, 0.0442], ["Ga", 0.9672, 0.2667, 0.0129], ["In", 0.2792, 0.982, 0.982], ["Ga", 0.0317, 0.7427, 0.009], ["In", 0.211, 0.486, 0.9947], ["Ga", 0.523, 0.2666, 0.9988], ["In", 0.7614, 0.9699, 0.9953], ["Ga", 0.4842, 0.7709, 0.9896], ["In", 0.7767, 0.4948, 0.0024], ["O", 0.5417, 0.8031, 0.9408], ["O", 0.3473, 0.8044, 0.9055], ["O", 0.2426, 0.55, 0.5539], ["P", 0.2355, 0.9793, 0.8381], ["P", 0.6827, 0.5512, 0.9157], ["O", 0.4219, 0.4281, 0.4364], ["P", 0.8272, 0.1038, 0.7583], ["P", 0.9612, 0.1149, 0.4854], ["O", 0.4154, 0.9111, 0.6996], ["P", 0.4506, 0.2456, 0.5299], ["O", 0.0257, 0.5397, 0.5732], ["Sc", 0.1542, 0.1723, 0.5551], ["O", 0.3122, 0.9128, 0.6364], ["O", 0.871, 0.3275, 0.5844], ["P", 0.7751, 0.1893, 0.6764], ["Sc", 0.9409, 0.6271, 0.5266], ["O", 0.8504, 0.7843, 0.51], ["O", 0.4833, 0.2837, 0.6109], ["P", 0.483, 0.8441, 0.4686], ["O", 0.698, 0.358, 0.4658], ["O", 0.1992, 0.3751, 0.4609], ["O", 0.1344, 0.6329, 0.8925], ["O", 0.9834, 0.4726, 0.8907], ["P", 0.4556, 0.8802, 0.9159], ["O", 0.0131, 0.619, 0.7408], ["O", 0.2051, 0.1106, 0.9354], ["O", 0.7839, 0.8684, 0.8246], ["O", 0.5405, 0.5392, 0.9199], ["P", 0.1928, 0.0188, 0.4708], ["P", 0.4612, 0.5226, 0.9572], ["Sc", 0.5196, 0.073, 0.8487], ["O", 0.5191, 0.92, 0.8796], ["O", 0.9522, 0.0015, 0.9322], ["O", 0.91, 0.801, 0.9072], ["P", 0.2581, 0.8096, 0.775], ["P", 0.3546, 0.997, 0.6701], ["O", 0.3866, 0.7598, 0.4827], ["O", 0.8642, 0.8881, 0.4451], ["O", 0.0839, 0.1822, 0.9878], ["O", 0.6349, 0.2116, 0.9647], ["O", 0.664, 0.3734, 0.591], ["O", 0.1007, 0.8451, 0.9443], ["O", 0.7321, 0.5966, 0.9542], ["O", 0.2981, 0.7177, 0.6946], ["P", 0.8707, 0.1905, 0.5983], ["P", 0.785, 0.4343, 0.5917], ["O", 0.7276, 0.9651, 0.4989], ["O", 0.4544, 0.3184, 0.7525], ["O", 0.8398, 0.1319, 0.7117], ["O", 0.4688, 0.2314, 0.4859], ["O", 0.9389, 0.9911, 0.5065], ["O", 0.3265, 0.224, 0.5412], ["O", 0.2857, 0.8675, 0.8171], ["O", 0.2509, 0.0574, 0.6892], ["O", 0.2412, 0.5991, 0.473], ["O", 0.1183, 0.6371, 0.98], ["O", 0.6014, 0.1515, 0.8939], ["O", 0.6726, 0.1239, 0.6619], ["O", 0.1533, 0.0455, 0.8066], ["P", 0.0018, 0.0051, 0.809], ["Sc", 0.1409, 0.529, 0.7767], ["O", 0.6046, 0.9837, 0.8054], ["P", 0.8404, 0.9009, 0.4907], ["Sc", 0.6327, 0.632, 0.741], ["P", 0.4023, 0.7729, 0.711], ["O", 0.8303, 0.5429, 0.4821], ["O", 0.5112, 0.604, 0.9891], ["O", 0.2735, 0.0988, 0.4485], ["P", 0.7787, 0.4535, 0.68], ["O", 0.9864, 0.1425, 0.5867], ["P", 0.6838, 0.1447, 0.9284], ["O", 0.7283, 0.4288, 0.9076], ["O", 0.9628, 0.643, 0.8456], ["O", 0.7017, 0.6377, 0.883], ["O", 0.4907, 0.3729, 0.5445], ["O", 0.8133, 0.4647, 0.6361], ["P", 0.1456, 0.2244, 0.9507], ["Sc", 0.2454, 0.7137, 0.5282], ["O", 0.491, 0.9515, 0.495], ["O", 0.4909, 0.5151, 0.6019], ["O", 0.386, 0.7885, 0.7586], ["O", 0.3253, 0.7972, 0.9865], ["O", 0.5256, 0.727, 0.7066], ["O", 0.4223, 0.4551, 0.6963], ["Sc", 0.6006, 0.0839, 0.4922], ["O", 0.0803, 0.4826, 0.5087], ["P", 0.5185, 0.3963, 0.5902], ["P", 0.054, 0.5607, 0.8658], ["O", 0.2922, 0.8432, 0.5674], ["O", 0.295, 0.4738, 0.7575], ["Sc", 0.552, 0.1193, 0.61], ["O", 0.6123, 0.0992, 0.4342], ["P", 0.3214, 0.9511, 0.591], ["O", 0.9634, 0.0869, 0.7689], ["O", 0.5471, 0.1616, 0.546], ["O", 0.8926, 0.3685, 0.9777], ["Sc", 0.8881, 0.3524, 0.9188], ["Sc", 0.8299, 0.7386, 0.8609], ["P", 0.9692, 0.8697, 0.9391], ["O", 0.0548, 0.065, 0.4525], ["O", 0.021, 0.2004, 0.511], ["O", 0.2206, 0.3322, 0.957], ["O", 0.4163, 0.9866, 0.9409], ["O", 0.9788, 0.4271, 0.7685], ["O", 0.4056, 0.0985, 0.7559], ["O", 0.4326, 0.8901, 0.4285], ["O", 0.6602, 0.7903, 0.7708], ["O", 0.3345, 0.056, 0.8499], ["O", 0.7019, 0.0157, 0.9417], ["P", 0.1301, 0.4784, 0.5551], ["Sc", 0.234, 0.0826, 0.7469], ["O", 0.6831, 0.5343, 0.6905], ["O", 0.7563, 0.1341, 0.5886], ["Sc", 0.2252, 0.7117, 0.9344], ["O", 0.777, 0.9741, 0.7592], ["O", 0.8964, 0.4678, 0.7013], ["O", 0.4661, 0.214, 0.8154], ["O", 0.5098, 0.5278, 0.7601], ["O", 0.195, 0.6992, 0.784], ["O", 0.8524, 0.1533, 0.4649], ["O", 0.1844, 0.0395, 0.5133], ["P", 0.1534, 0.4968, 0.469], ["O", 0.8041, 0.1977, 0.9179], ["O", 0.3347, 0.5581, 0.9473], ["O", 0.081, 0.7196, 0.5216], ["O", 0.1993, 0.9034, 0.7512], ["O", 0.1931, 0.8908, 0.4596], ["P", 0.3983, 0.219, 0.7778], ["O", 0.9095, 0.8388, 0.9793], ["O", 0.799, 0.5673, 0.7585], ["O", 0.4463, 0.0811, 0.6558], ["O", 0.7999, 0.5356, 0.5661], ["O", 0.7624, 0.1942, 0.7788], ["O", 0.1501, 0.9487, 0.8702], ["O", 0.1255, 0.5005, 0.8342], ["O", 0.2635, 0.2356, 0.7783], ["O", 0.0498, 0.2469, 0.9186], ["P", 0.6982, 0.8997, 0.7918], ["P", 0.7643, 0.4685, 0.4534], ["Sc", 0.0507, 0.0808, 0.894], ["O", 0.1426, 0.3509, 0.566], ["O", 0.9664, 0.0874, 0.8427], ["O", 0.7384, 0.3201, 0.6871], ["O", 0.8769, 0.2056, 0.646], ["O", 0.0613, 0.545, 0.4407], ["O", 0.461, 0.3945, 0.9696], ["O", 0.4488, 0.9917, 0.5857], ["P", 0.92, 0.5258, 0.7464], ["O", 0.6002, 0.7817, 0.4621], ["P", 0.4158, 0.4513, 0.7387], ["O", 0.6728, 0.5538, 0.4313], ["O", 0.2325, 0.051, 0.5887], ["O", 0.8515, 0.4143, 0.422]]}, "definitions": "The barrier for holes is the channel's valence edge less the insulator's, and that for electrons is the insulator's conduction edge less the channel's. By our own rule, the glass's valence edge passes over one filled level for every 20 anions, which in oxides usually puts it 0.2 to 0.7 eV under the highest, and with nitrogen can put it further. Its conduction edge passes over up to as many empty levels that are spread over fewer than ten atoms.", "run_times": ["r²SCAN and HSE06 on the channel's crystal in our DFT code (8 atoms): 85 s on 16 vCPUs (Intel Xeon).", "melt, quench and vibrations of the glass with PET-MAD, 6 runs (109 atoms): 4,209 to 4,578 s each on 4 vCPUs (AMD EPYC).", "r²SCAN relaxation of the glass in our DFT code, 5 runs (109 atoms): 296 to 672 s each on 16 vCPUs (AMD EPYC, Intel Xeon).", "levels of the glass in our DFT code, once with HSE06 and twice with dielectric-dependent PBE0, 5 runs (109 atoms): 243 to 1,082 s each on 16 vCPUs (AMD EPYC, Intel Xeon).", "r²SCAN relaxation of the glass in our DFT code, with no result: 1,463 s on 16 vCPUs (AMD EPYC).", "melt and quench of the insulator on the channel with PET-MAD, 10 runs (241 atoms): 596 to 1,929 s each on 16 vCPUs (AMD EPYC, Intel Xeon).", "r²SCAN relaxation of the stack in our DFT code, 10 runs (241 atoms): 259 to 585 s each on 16 vCPUs (AMD EPYC, Intel Xeon)."]}